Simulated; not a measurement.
{"defect": "a vacancy of Si", "passivant": "3 H", "place": "2.7 Å into the Si from interface 1, Si(001) under SiO₂", "stack": "SiO₂ on Si(001) (model 2)", "series": ["H at one Si vacancy (at Si114, a vacancy of Si) in a stack of SiO₂ on Si(001) (model 2), by the number of passivating atoms"], "model": "The clean cell has 257 atoms and is 12.2 × 12.2 Å in the plane. It repeats 18 Å of Si and 12 Å of amorphous SiO₂, with no vacuum. In the plane the Si has r²SCAN's lattice constant (a = 5.444 Å). The film is one small, fully bonded network of about 2.2 g/cm³, which stands in for the glass. The channel's atoms with one, two and three bonds to O number 5, 4 and 3 at interface 1, and 3, 4 and 5 at interface 2. The cell is one of 48 networks that were annealed by switching bonds under a model of springs, with six H atoms on chosen sorts of site. The learned potential PET-MAD relaxed the lowest, and r²SCAN chose among eight for a low energy, a clean gap, a small field in the channel and a usual density. The cell was aged until 47 anneals and pushes with PET-MAD proposed nothing that r²SCAN put 0.01 eV lower. r²SCAN then relaxed its atoms and its period. A real interface has many local structures, and this is only one.", "method": "Plane-wave PAW DFT in our DFT code, with waves that fade out about a cutoff of 510 eV and end at 561, the one k-point (¼, ¼, ¼) and 0.01 eV of Gaussian smearing. The meta-GGA r²SCAN and the screened hybrid HSE06 each relaxed all the atoms, at a fixed lattice. The learned potential PET-MAD, which knows no charge, relaxed 74 starts of the bare defect and 104 with the passivant, and proposed their forms. Rough neutral single points, and then the relaxed states' orbitals, suggested which charges could be stable with the Fermi level between about -0.3 and 1.4 eV on HSE06's scale below. No charge past ±4 was tried, nor past ±2 in a cell that differs from the clean one only by an O atom or an added H. r²SCAN relaxed the likeliest forms, and any that were built by rule, with the charge +4, +3, +2, +1, 0, −1, −2, −3 or −4 when bare and +3, +2, +1, 0 or −1 with the passivant. In each charge that the bare defect or the passivated one held, it also relaxed any new form among the lowest two that another learned potential found from those forms and 32 or more distortions. For the bare and the passivated defect that search had two rounds, whose starts and forms are counted together, repeats included. The second had more and other distortions, and handed up to twice as many forms to r²SCAN. HSE06 relaxed the lowest of them, and further starts. Each charge's lowest state was then solved again with a free spin and a search for lower electronic states. A charge counts only if it stays at the defect, and its periodic images are removed by this study's own solution of Komsa and Pasquarello's model for layered dielectrics. The single points are only of the charges that HSE06 holds. So small a cell can't show a shallow level. A layer's band edges are calculated apart, in the same functional on a k-mesh, and lined up by the potential at its inner atoms. They are the bulk material's, and lack a thin layer's confinement, though a monolayer's are those of the lone sheet. A crystal's have r²SCAN's shift from spin–orbit coupling, which nothing else has, and a glass's lie in the tails of its bands. No energy has vibrations or temperature.", "known_errors": "Against 10 measured activation energies of H₂'s reaction with dangling bonds and of the H's loss, with zero-point terms, HSE06 was 0.35 eV off on average (16% of their size). That missed our marks, but beat predicting no change between like cases. The others' mean misses were: HISS 0.36 eV (17%), r²SCAN 0.39 eV (18%). At the Si and Ge of a channel, its barriers counted from H₂ in the gas were on average 0.33 eV too low (21%), and its energies to free an H atom 0.48 eV too high (18%). Some of the measured barriers count from H₂ dissolved in the oxide, which could move that first error by 0.1 eV (6%) either way. Those are all in Si, SiGe, SiC or SiO₂, and no other material's, passivant's or step's energy was checked. r²SCAN's anharmonic X–H stretches were on average 2.6% from 12 measured ones, some of them on free surfaces. That failed our check, as it did no better between like cases than predicting no change. Against 10 measured levels of dangling bonds at Si and SiC under SiO₂, HSE06 was 0.58 eV off on average (28% of the gap). That failed our check, as it did no better between like cases than predicting no change. On Si its +1/0 levels were on average 0.31 eV too low (28%), and its 0/−1 levels 0.13 eV too high (12%). On SiC those of a C adatom over a second-layer C, which may not be the measured centre, were 2.01 eV too high (62%). Against 46 measured levels of main-group defects in bulk crystals, placed in the middle of such stacks' channels, HSE06 gave a value for 43, and was 0.13 eV off on average (7% of the gap). That missed our marks, but beat predicting no change between like cases. Against 24 measured levels of transition metals placed likewise, HSE06 was 0.18 eV off on average (13% of the gap). That passed our check. Against 9 measured levels in insulators, which are less surely assigned, HSE06 gave a value for 7, and was 0.54 eV off on average (8% of the insulator's calculated gap), mostly too low. That missed our marks, but beat predicting no change between like cases. Against 36 measured valence offsets at insulators, HSE06 was 0.73 eV off on average (36% of their size), mostly too low. That missed our marks, but beat predicting no change between like cases. HSE06's isotropic hyperfine couplings were a median of 22% from 9 measured ones. That missed our marks, but beat predicting no change between like cases. This stack's HSE06 barrier for holes from Si into amorphous SiO₂, as a mean over its interfaces, is 0.73 eV (16%) under the median of 4 laboratories' measurements. This stack's HSE06 barrier for electrons from the valence edge of Si into amorphous SiO₂, as a mean over its interfaces, is 0.51 eV (12%) under the median of 2 laboratories' measurements. A 4×4 k-mesh moved r²SCAN's formation energies of seven defects by up to 0.03 eV (about 1%) in a stack on Si that is 12 Å wide, and a Si vacancy's by 0.18 eV (about 5%) in one of 11 Å. The search for forms had one round unless the method says two, and it can miss a lower one, above all in a glass. After one round, a harder search put some charge over 0.1 eV lower in r²SCAN in 18 of 70 random defects, by 0.55 eV on average (19% of those formation energies) and up to 1.3. After two, a third round did so in 8 of 50 others, by 0.47 eV on average (23% of those formation energies) and up to 1.0. A state with fewer than two unpaired electrons had our DFT code's light search for lower electronic states, and its standard one lowered none of 180 such states. In 139 defects, VASP's r²SCAN levels on the same structures differed by 0.02 eV on average (0.8% of the first layer's HSE06 gap). In 73 cases drawn at random, a wider search from another seed found a passivated form over 0.1 eV lower in r²SCAN for 21, by up to 3.44 eV (74% of its binding energy). In 69 cases, VASP's r²SCAN binding energy on the same structures differed by 0.03 eV on average (0.5%).", "notes": ["The lone interstitial: In HSE06's charge +1 it brings the new bonds Si45–H258 and Si54–H258. In HSE06's charge −1 it brings the new bond Si54–H258.", "At a level outside the gap of Si, one of the two charges would in time give its carrier to those bands. It stays at the defect here, since this thin cell's gap is wider or its own atoms hold it.", "Bare: In HSE06 these atoms have left their sites in the clean stack, by up to 4.1 Å: in charge +2, +1, 0, −1 and −2, O238. The energies and levels of such a charge include that rearrangement.", "Bare: In HSE06's charge +2 the defect's rebonding has left Si5 short of a bond, about 4 Å away and 1.5 Å into the Si from interface 1, Si(001) under SiO₂. A carrier on such an atom counts as staying at the defect, but the place given and the model of the images don't follow it there. ", "With the passivant: In HSE06 these atoms have left their sites in the clean stack, by up to 4.1 Å: in charge +1, 0 and −1, O238. The energies and levels of such a charge include that rearrangement.", "The interstitial H that some binding energies count from isn't at the named place in every charge. In HSE06 its charge −1 lies 8.9 Å into the Si."], "conventions": "Edges, levels and orbitals count from each functional's own valence edge of Si, where that layer comes nearest to the bare defect, though a lone interstitial inside that layer counts from the edge at its own place. A built-in field makes that edge vary with depth, which moves any energy that changes the charge. A binding energy is what it takes to remove the passivant, and a reaction energy is negative where passivation gives energy off. An energy at an edge or at mid-gap has the Fermi level there in Si, and each defect in its lowest held charge. Atoms keep their numbers in the clean stack, added ones follow those, and z runs across the layers. Each near atom is at its periodic image nearest the defect, so a bond may cross the cell's edge. An IAO charge is an atom's charge in our DFT code's intrinsic atomic orbitals.", "band_edges_eV": {"HSE06": {"Si": {"valence": 0.0, "conduction": 1.13}, "amorphous SiO₂": {"valence": -3.76, "conduction": 3.71}}, "HISS": {"Si": {"valence": 0.0, "conduction": 1.41}, "amorphous SiO₂": {"valence": -4.24, "conduction": 4.31}}, "TASK": {"Si": {"valence": 0.0, "conduction": 1.0}, "amorphous SiO₂": {"valence": -3.48, "conduction": 5.02}}, "r²SCAN": {"Si": {"valence": 0.0, "conduction": 0.76}, "amorphous SiO₂": {"valence": -3.16, "conduction": 3.2}}, "G₀W₀ from HSE06, in the bulk crystal, on HSE06's scale, with no like correction to the defect's levels": {"known_error": "G₀W₀'s edges aren't shown to be better than the hybrids'. It has no vertex terms or vibrations, its gap of Si is 1.41 eV, or 26% over the 1.12 measured at room temperature, and a start from r²SCAN made seven crystals' gaps 6 to 15% narrower.", "Si": {"valence": -0.55, "conduction": 0.86}}}, "binding_energy_eV": {"against 3 free H atoms": {"with both in charge +1": {"HSE06": 8.92, "HISS": 9.24, "r²SCAN": 9.01}, "with both in charge 0": {"HSE06": 8.7, "HISS": 9.21, "r²SCAN": 8.91}, "with both in charge −1": {"HSE06": 8.19, "HISS": 8.5, "r²SCAN": 8.39}, "at the valence edge": {"HSE06": 8.92, "HISS": 9.24, "r²SCAN": 8.96}, "at mid-gap": {"HSE06": 8.7, "HISS": 9.21, "r²SCAN": 8.89}, "at the conduction edge": {"HSE06": 8.21, "HISS": 8.6, "r²SCAN": 8.51}}, "against 3 separate atoms of interstitial H, as found at one place 7.0 Å into the Si": {"at the valence edge, where HSE06 gives that the charge +1": {"HSE06": 4.64, "r²SCAN": 5.04}, "at mid-gap, where HSE06 gives that the charge +1": {"HSE06": 6.11, "r²SCAN": 6.11}, "at the conduction edge, where HSE06 gives that the charge −1": {"HSE06": 5.14, "r²SCAN": 5.59}}}, "effect on the gap of Si": {"bare, it has a deep level in the gap; with the passivant, it has a deep level in the gap": ["HSE06", "HISS", "TASK", "r²SCAN"]}, "lowest_held_charges_as_the_Fermi_level_rises_through_that_gap": {"bare": {"HISS": ["+1", "0", "−1"], "TASK": ["0", "−1"], "r²SCAN": ["0", "−1"]}, "passivated": {"HSE06": ["+1", "0"], "HISS": ["+1", "0"], "TASK": ["+1", "0"], "r²SCAN": ["+1", "0"]}}, "charge_transition_levels_eV": {"bare": {"+1/0": {"HSE06": 0.08, "HISS": 0.4, "TASK": -0.12, "r²SCAN": -0.05}, "0/−1": {"HSE06": 0.64, "HISS": 0.8, "r²SCAN": 0.36}, "−1/−2": {"HSE06": 1.17, "HISS": 1.51, "TASK": 1.05, "r²SCAN": 0.93}}, "passivated": {"+1/0": {"HSE06": 0.3, "HISS": 0.43, "TASK": 0.04, "r²SCAN": 0.05}, "0/−1": {"HSE06": 1.15, "HISS": 1.51, "TASK": 1.05, "r²SCAN": 0.89}}}, "agreement_of_the_functionals": {"spread_of_the_binding_energy_at_mid-gap": "0.51 eV, or 6% of HSE06's binding energy", "all_give_the_reaction_with_the_elements_one_sign": true}, "bare_at_mid-gap_in_HSE06": [{"charge": "0", "net_spin_moment_mu_B": 0, "atoms": [{"atom": "Si102", "bonds_angstrom": {"Si91": 2.331, "Si111": 2.359, "Si94": 2.459, "Si128": 2.512}, "bond_angles_degrees": [89.2, 97.8, 104.4, 104.7, 114.0, 145.8], "iao_charge": 0.01, "iao_charge_in_the_clean_stack": -0.01}, {"atom": "Si104", "bonds_angstrom": {"Si95": 2.313, "Si113": 2.382, "Si93": 2.491}, "bond_angles_degrees": [100.4, 102.0, 109.9], "iao_charge": -0.02, "iao_charge_in_the_clean_stack": 0.0}, {"atom": "Si128", "bonds_angstrom": {"Si119": 2.395, "Si131": 2.397, "Si5": 2.399, "Si102": 2.512}, "bond_angles_degrees": [83.7, 95.4, 102.3, 110.3, 119.9, 140.9], "iao_charge_in_the_clean_stack": 0.49}, {"atom": "Si168", "bonds_angstrom": {"Si122": 2.325, "Si115": 2.394, "Si127": 2.543}, "bond_angles_degrees": [103.6, 108.8, 110.6], "iao_charge": -0.21, "iao_charge_in_the_clean_stack": -0.21}, {"atom": "Si5", "bonds_angstrom": {"O226": 1.632, "O238": 1.632, "Si111": 2.362, "Si128": 2.399}, "bond_angles_degrees": [91.8, 98.0, 113.7, 115.5, 116.3, 123.1], "iao_charge": 1.07, "iao_charge_in_the_clean_stack": 1.03}, {"atom": "Si120", "bonds_angstrom": {"O238": 1.623, "O256": 1.658, "Si109": 2.342, "Si107": 2.355}, "bond_angles_degrees": [102.4, 107.7, 107.9, 111.7, 112.1, 114.2], "iao_charge": 1.05, "iao_charge_in_the_clean_stack": 0.48}, {"atom": "O238", "bonds_angstrom": {"Si120": 1.623, "Si5": 1.632}, "bond_angles_degrees": [143.7], "iao_charge": -0.89, "iao_charge_in_the_clean_stack": -0.89}], "distances_across_the_defect_angstrom": {"Si102–Si128": 2.51, "Si104–Si168": 3.07, "Si102–Si168": 3.27, "Si128–Si168": 3.48, "Si104–Si128": 3.59, "Si102–Si104": 3.64}, "new_bonds_angstrom": {"Si5–Si128": 2.4, "Si102–Si128": 2.51, "Si120–O238": 1.62}, "broken_bonds_angstrom": {"Si5–Si120": 3.09, "Si128–O238": 3.4}, "largest_move_of_a_host_atom_angstrom": {"within 5 Å": 0.78, "beyond": 2.41}, "localised_orbitals": [{"eV": 0.89, "spin": "both", "filling": 0.0, "share_on_the_near_atoms": 0.67, "largest_shares": {"Si168": 0.19, "Si104": 0.19, "Si93": 0.06, "Si115": 0.05}}], "included_correction_for_periodic_images_eV": 0.0}], "passivated_in_HSE06": [{"charge": "+1", "net_spin_moment_mu_B": 0, "atoms": [{"atom": "H258", "bonds_angstrom": {"Si128": 1.619}, "iao_charge": -0.11}, {"atom": "H259", "bonds_angstrom": {"Si104": 1.486}, "iao_charge": -0.11}, {"atom": "H260", "bonds_angstrom": {"Si168": 1.501}, "iao_charge": -0.1}, {"atom": "Si102", "bonds_angstrom": {"Si91": 2.331, "Si111": 2.335, "Si94": 2.384}, "bond_angles_degrees": [113.8, 114.5, 118.0], "iao_charge": 0.23, "iao_charge_in_the_clean_stack": -0.01}, {"atom": "Si104", "bonds_angstrom": {"H259": 1.486, "Si113": 2.33, "Si95": 2.335, "Si93": 2.342}, "bond_angles_degrees": [101.7, 108.2, 109.7, 111.4, 111.4, 113.9], "iao_charge": 0.09, "iao_charge_in_the_clean_stack": 0.0}, {"atom": "Si128", "bonds_angstrom": {"H258": 1.619, "Si119": 2.337, "Si131": 2.358, "Si5": 2.383}, "bond_angles_degrees": [95.9, 105.5, 107.0, 107.7, 112.3, 126.7], "iao_charge": 0.05, "iao_charge_in_the_clean_stack": 0.49}, {"atom": "Si168", "bonds_angstrom": {"H260": 1.501, "Si122": 2.305, "Si115": 2.35, "Si127": 2.398}, "bond_angles_degrees": [88.2, 102.3, 104.5, 114.8, 118.0, 120.6], "iao_charge": -0.12, "iao_charge_in_the_clean_stack": -0.21}, {"atom": "Si5", "bonds_angstrom": {"O226": 1.632, "Si128": 2.383, "Si111": 2.412, "Si120": 2.418}, "bond_angles_degrees": [96.8, 107.7, 109.6, 112.9, 114.1, 114.2], "iao_charge": 0.58, "iao_charge_in_the_clean_stack": 1.03}], "distances_across_the_defect_angstrom": {"Si102–Si128": 3.25, "Si102–Si168": 3.86, "Si104–Si128": 4.16, "Si102–Si104": 4.17, "Si128–Si168": 4.3, "Si104–Si168": 4.42}, "new_bonds_angstrom": {"Si5–Si128": 2.38, "Si104–H259": 1.49, "Si123–O238": 1.65, "Si128–H258": 1.62, "Si131–O238": 1.61, "Si168–H260": 1.5}, "broken_bonds_angstrom": {"Si5–O238": 5.48, "Si123–Si131": 3.23, "Si128–O238": 3.26}, "largest_move_of_a_host_atom_angstrom": {"within 5 Å": 3.99, "beyond": 0.79}, "localised_orbitals": [{"spin": "both", "filling": 0.0, "share_on_the_near_atoms": 0.69, "largest_shares": {"Si102": 0.23, "H258": 0.11, "Si94": 0.05}}], "included_correction_for_periodic_images_eV": 0.07}, {"charge": "0", "net_spin_moment_mu_B": 1, "atoms": [{"atom": "H258", "bonds_angstrom": {"Si128": 1.516}, "iao_charge": -0.09}, {"atom": "H259", "bonds_angstrom": {"Si104": 1.482}, "iao_charge": -0.09}, {"atom": "H260", "bonds_angstrom": {"Si168": 1.502}, "iao_charge": -0.08}, {"atom": "Si102", "bonds_angstrom": {"Si91": 2.328, "Si94": 2.332, "Si111": 2.333}, "bond_angles_degrees": [112.2, 115.0, 115.6], "iao_charge": -0.02, "iao_charge_in_the_clean_stack": -0.01}, {"atom": "Si104", "bonds_angstrom": {"H259": 1.482, "Si113": 2.335, "Si95": 2.336, "Si93": 2.344}, "bond_angles_degrees": [102.7, 108.2, 108.5, 111.8, 112.6, 112.6], "iao_charge": 0.1, "iao_charge_in_the_clean_stack": 0.0}, {"atom": "Si128", "bonds_angstrom": {"H258": 1.516, "Si119": 2.316, "Si131": 2.324, "Si5": 2.369}, "bond_angles_degrees": [97.9, 103.0, 105.7, 106.9, 111.7, 128.3], "iao_charge": -0.06, "iao_charge_in_the_clean_stack": 0.49}, {"atom": "Si168", "bonds_angstrom": {"H260": 1.502, "Si122": 2.307, "Si115": 2.349, "Si127": 2.395}, "bond_angles_degrees": [88.3, 103.0, 103.3, 115.5, 118.3, 120.0], "iao_charge": -0.12, "iao_charge_in_the_clean_stack": -0.21}, {"atom": "Si5", "bonds_angstrom": {"O226": 1.638, "Si128": 2.369, "Si120": 2.416, "Si111": 2.436}, "bond_angles_degrees": [99.4, 108.3, 109.8, 111.9, 112.3, 114.2], "iao_charge": 0.56, "iao_charge_in_the_clean_stack": 1.03}], "distances_across_the_defect_angstrom": {"Si102–Si128": 3.5, "Si102–Si168": 3.77, "Si102–Si104": 4.06, "Si104–Si128": 4.23, "Si104–Si168": 4.39, "Si128–Si168": 4.42}, "new_bonds_angstrom": {"Si5–Si128": 2.37, "Si104–H259": 1.48, "Si123–O238": 1.65, "Si128–H258": 1.52, "Si131–O238": 1.62, "Si168–H260": 1.5}, "broken_bonds_angstrom": {"Si5–O238": 5.48, "Si123–Si131": 3.22, "Si128–O238": 3.25}, "largest_move_of_a_host_atom_angstrom": {"within 5 Å": 4.07, "beyond": 0.75}, "hirshfeld_spins": {"Si102": 0.44, "Si128": 0.07}, "hyperfine_couplings_MHz": [{"atom": "Si102", "isotope": "Si-29", "isotropic": -314.9, "principal_values": [-438.1, -254.2, -252.4]}, {"atom": "Si128", "isotope": "Si-29", "isotropic": -48.9, "principal_values": [-72.5, -37.4, -36.8]}, {"atom": "Si82", "isotope": "Si-29", "isotropic": -37.5, "principal_values": [-44.7, -34.7, -33.2]}, {"atom": "H258", "isotope": "H-1", "isotropic": -28.1, "principal_values": [-39.7, -38.9, -5.6]}], "localised_orbitals": [{"eV": 0.14, "spin": "up", "filling": 1.0, "share_on_the_near_atoms": 0.66, "largest_shares": {"Si102": 0.31, "H258": 0.07, "Si94": 0.05, "Si128": 0.05}}, {"eV": 1.32, "spin": "down", "filling": 0.0, "share_on_the_near_atoms": 0.53, "largest_shares": {"Si102": 0.21, "H258": 0.05, "Si94": 0.04, "Si128": 0.04}}], "included_correction_for_periodic_images_eV": 0.0, "near_atoms_angstrom": {"H259": [0.1, -0.95, -0.28], "H258": [-1.28, 0.23, 0.18], "H260": [1.24, 0.68, 0.09], "Si102": [-0.8, 1.83, -1.3], "Si104": [0.49, -2.02, -1.23], "Si168": [1.88, 1.29, 1.3], "Si128": [-2.33, -0.05, 1.24], "O221": [-0.74, 3.28], "Si122": [1.69, -0.38, 2.89], "Si131": [-1.29, -1.3, 2.9], "Si95": [2.31, -1.27, -2.49], "Si94": [1.11, 2.36, -2.52], "Si111": [-1.42, 3.38, 0.33], "O255": [2.43, -1.67, 2.28], "Si127": [0.68, 3.34, 1.58], "Si91": [-2.62, 1.11, -2.56], "Si93": [-1.36, -2.52, -2.58], "Si113": [1.06, -3.78, 0.2], "Si5": [-3.23, 2.14, 1.39], "Si119": [-3.91, -1.3, 0.1], "Si115": [3.91, 1.33, 0.12], "Si106": [4.15, -0.65, -1.15], "Si105": [2.97, 3.02, -1.21], "O226": [-3.42, 2.55, 2.96], "Si120": [-5.27, 2.21, 0.09]}}, {"charge": "−1", "net_spin_moment_mu_B": 0, "atoms": [{"atom": "H258", "bonds_angstrom": {"Si128": 1.528}, "iao_charge": -0.06}, {"atom": "H259", "bonds_angstrom": {"Si104": 1.48}, "iao_charge": -0.08}, {"atom": "H260", "bonds_angstrom": {"Si168": 1.51}, "iao_charge": -0.07}, {"atom": "Si102", "bonds_angstrom": {"Si94": 2.333, "Si91": 2.336, "Si111": 2.352}, "bond_angles_degrees": [104.5, 108.6, 110.2], "iao_charge": -0.24, "iao_charge_in_the_clean_stack": -0.01}, {"atom": "Si104", "bonds_angstrom": {"H259": 1.48, "Si113": 2.336, "Si95": 2.342, "Si93": 2.348}, "bond_angles_degrees": [101.0, 109.5, 110.1, 110.8, 112.2, 112.8], "iao_charge": 0.1, "iao_charge_in_the_clean_stack": 0.0}, {"atom": "Si128", "bonds_angstrom": {"H258": 1.528, "Si119": 2.301, "Si131": 2.312, "Si5": 2.359}, "bond_angles_degrees": [96.5, 101.3, 104.9, 106.1, 113.9, 129.1], "iao_charge": -0.12, "iao_charge_in_the_clean_stack": 0.49}, {"atom": "Si168", "bonds_angstrom": {"H260": 1.51, "Si122": 2.302, "Si115": 2.34, "Si127": 2.389}, "bond_angles_degrees": [89.2, 100.9, 103.4, 115.8, 118.7, 119.8], "iao_charge_in_the_clean_stack": -0.21}, {"atom": "Si5", "bonds_angstrom": {"O226": 1.646, "Si128": 2.359, "Si120": 2.411, "Si111": 2.438}, "bond_angles_degrees": [99.8, 107.8, 109.6, 112.1, 112.3, 114.1], "iao_charge": 0.55, "iao_charge_in_the_clean_stack": 1.03}], "distances_across_the_defect_angstrom": {"Si102–Si128": 3.45, "Si102–Si168": 3.61, "Si102–Si104": 3.77, "Si104–Si128": 4.24, "Si104–Si168": 4.37, "Si128–Si168": 4.5}, "new_bonds_angstrom": {"Si5–Si128": 2.36, "Si104–H259": 1.48, "Si123–O238": 1.65, "Si128–H258": 1.53, "Si131–O238": 1.63, "Si168–H260": 1.51}, "broken_bonds_angstrom": {"Si5–O238": 5.49, "Si123–Si131": 3.22, "Si128–O238": 3.25}, "largest_move_of_a_host_atom_angstrom": {"within 5 Å": 4.1, "beyond": 0.73}, "localised_orbitals": [{"eV": 0.95, "spin": "both", "filling": 1.0, "share_on_the_near_atoms": 0.7, "largest_shares": {"Si102": 0.28, "H258": 0.07, "Si94": 0.06, "Si128": 0.06}}], "included_correction_for_periodic_images_eV": 0.05}], "hydrogen's_vibrations_in_r²SCAN": {"charge": "0", "stretches_with_only_that_bond's_atoms_moving_per_cm": [{"bond": "Si168–H260", "length_angstrom": 1.5, "with_H": {"harmonic": 2111, "anharmonic_fundamental": 2032}, "with_D": {"harmonic": 1519, "anharmonic_fundamental": 1478}}], "harmonic_modes_of_its_H_with_all_other_atoms_held_per_cm": [573, 574, 606, 619, 651, 688, 1798, 2080, 2196], "their_zero_point_energy_eV": {"H": 0.607, "D": 0.429}}, "higher_forms_with_the_passivant": {"charge +1": {"r²SCAN": [{"eV_higher": 0.35, "net_spin_moment_mu_B": 0, "new_bonds_angstrom": {"Si5–Si128": 2.38, "Si102–H258": 1.69, "Si104–H259": 1.48, "Si128–H258": 1.68, "Si131–O238": 1.64, "Si168–H260": 1.5}, "broken_bonds_angstrom": {"Si5–O238": 3.45, "Si128–Si131": 3.1}}, {"eV_higher": 0.56, "net_spin_moment_mu_B": 0, "new_bonds_angstrom": {"Si102–H258": 1.75, "Si104–H259": 1.49, "Si128–H258": 1.69, "Si168–H260": 1.5}}, {"eV_higher": 1.12, "net_spin_moment_mu_B": 0, "new_bonds_angstrom": {"Si5–Si128": 2.4, "Si91–H258": 1.62, "Si102–Si128": 2.51, "Si102–H258": 1.61, "Si104–H259": 1.48, "Si131–O238": 1.64, "Si168–H260": 1.51}, "broken_bonds_angstrom": {"Si5–O238": 3.43, "Si91–Si102": 2.84, "Si128–Si131": 3.1}}]}, "charge 0": {"r²SCAN": [{"eV_higher": 0.63, "net_spin_moment_mu_B": 1, "new_bonds_angstrom": {"Si5–Si128": 2.36, "Si104–H259": 1.48, "Si128–H258": 1.49, "Si131–O238": 1.62, "Si168–H260": 1.5}, "broken_bonds_angstrom": {"Si5–O238": 3.42, "Si128–Si131": 2.96}}, {"eV_higher": 0.68, "net_spin_moment_mu_B": 1, "new_bonds_angstrom": {"Si104–H259": 1.48, "Si128–H258": 1.51, "Si168–H260": 1.5}}, {"eV_higher": 0.76, "net_spin_moment_mu_B": 1, "new_bonds_angstrom": {"Si5–Si128": 2.31, "Si102–H258": 1.49, "Si104–H259": 1.48, "Si131–O238": 1.63, "Si168–H260": 1.49}, "broken_bonds_angstrom": {"Si5–O238": 3.42, "Si128–Si131": 3.06}}, {"eV_higher": 0.8, "net_spin_moment_mu_B": 1, "new_bonds_angstrom": {"Si5–Si128": 2.39, "Si102–H259": 1.48, "Si128–H258": 1.48, "Si131–O238": 1.63, "Si168–H260": 1.5}, "broken_bonds_angstrom": {"Si5–O238": 3.44, "Si128–Si131": 2.89}}, {"eV_higher": 0.83, "net_spin_moment_mu_B": 1, "new_bonds_angstrom": {"Si102–H258": 1.47, "Si128–H259": 1.52, "Si168–H260": 1.5}}, {"eV_higher": 1.02, "net_spin_moment_mu_B": 1, "new_bonds_angstrom": {"Si102–H258": 1.48, "Si104–H259": 1.49, "Si128–H260": 1.47}}, {"eV_higher": 1.67, "net_spin_moment_mu_B": 1, "new_bonds_angstrom": {"Si102–H258": 1.47, "Si104–H259": 1.5, "Si128–Si168": 2.49, "Si168–H260": 1.49}, "broken_bonds_angstrom": {"Si115–Si168": 3.72}}, {"eV_higher": 1.78, "net_spin_moment_mu_B": 1, "new_bonds_angstrom": {"Si5–Si128": 2.35, "Si91–H258": 1.6, "Si102–Si128": 2.5, "Si102–H258": 1.61, "Si104–H259": 1.48, "Si131–O238": 1.63, "Si168–H260": 1.51}, "broken_bonds_angstrom": {"Si5–O238": 3.41, "Si91–Si102": 2.87, "Si128–Si131": 3.09}}]}, "charge −1": {"r²SCAN": [{"eV_higher": 0.63, "net_spin_moment_mu_B": 0, "new_bonds_angstrom": {"Si5–Si128": 2.38, "Si102–H259": 1.5, "Si128–H258": 1.48, "Si131–O238": 1.63, "Si168–H260": 1.5}, "broken_bonds_angstrom": {"Si5–O238": 3.45, "Si128–Si131": 2.89}}, {"eV_higher": 0.72, "net_spin_moment_mu_B": 0, "new_bonds_angstrom": {"Si102–H258": 1.51, "Si128–H259": 1.47, "Si168–H260": 1.5}}, {"eV_higher": 0.75, "net_spin_moment_mu_B": 0, "new_bonds_angstrom": {"Si104–H259": 1.48, "Si128–H258": 1.5, "Si168–H260": 1.51}}, {"eV_higher": 0.83, "net_spin_moment_mu_B": 0, "new_bonds_angstrom": {"Si102–H258": 1.47, "Si104–H259": 1.48, "Si128–H260": 1.47}}, {"eV_higher": 0.87, "net_spin_moment_mu_B": 0, "new_bonds_angstrom": {"Si102–H258": 1.47, "Si104–H259": 1.48, "Si128–H260": 1.47}}, {"eV_higher": 1.97, "net_spin_moment_mu_B": 0, "new_bonds_angstrom": {"Si5–Si128": 2.34, "Si91–H258": 1.6, "Si102–Si128": 2.5, "Si102–H258": 1.6, "Si104–H259": 1.48, "Si131–O238": 1.62, "Si168–H260": 1.52}, "broken_bonds_angstrom": {"Si5–O238": 3.4, "Si91–Si102": 2.93, "Si128–Si131": 3.1}}]}}, "charges_tried_and_not_held_with_the_passivant": {"r²SCAN": {"+3": "a hole lay in the stack's own filled states, wholly or in part"}}, "run_times": ["r²SCAN relaxation in our DFT code, 29 runs (257 to 258 atoms): 65 to 490 s each on 16 vCPUs (AMD EPYC).", "search of the defect's forms with the learned potential PET-MAD, 6 runs (256 to 259 atoms): 248 to 807 s each on 16 vCPUs (AMD EPYC, Intel Xeon).", "r²SCAN single point with a search for lower states in our DFT code, 4 runs (257 to 258 atoms): 109 to 141 s each on 16 vCPUs (AMD EPYC).", "r²SCAN rough single points on the proposed forms in our DFT code, 15 runs (256 to 259 atoms): 64 to 150 s each on 16 vCPUs (AMD EPYC, AMD EPYC 9755, Intel Xeon 6975P-C).", "r²SCAN relaxation in our DFT code, 134 runs (256 to 259 atoms): 11 to 33 s each on one H100.", "relaxations with a learned potential, and not DFT, 22 runs (256 to 259 atoms): 6 to 15 s each on one shared H100.", "r²SCAN single point with a search for lower states in our DFT code, 17 runs (256 to 259 atoms): 11 to 34 s each on one H100.", "HSE06 relaxation in our DFT code, 4 runs (257 to 258 atoms): 16 to 23 s each on one H200.", "HSE06 single point with a search for lower states in our DFT code, 4 runs (257 to 258 atoms): 32 to 42 s each on one H200.", "HSE06 relaxation in our DFT code, 11 runs (256 to 259 atoms): 15 to 29 s each on one H100.", "HSE06 single point with a search for lower states in our DFT code, 8 runs (256 to 259 atoms): 34 to 41 s each on one H100.", "HISS single point with a search for lower states in our DFT code, 8 runs (256 to 259 atoms): 48 to 58 s each on one H100.", "HISS single point with a search for lower states in our DFT code (257 atoms): 46 s on one H200.", "TASK single point with a search for lower states in our DFT code, 8 runs (256 to 259 atoms): 11 to 16 s each on one H100.", "TASK single point with a search for lower states in our DFT code (257 atoms): 122 s on 16 vCPUs (AMD EPYC).", "r²SCAN displacements of hydrogen in our DFT code (259 atoms): 2,366 s on 16 vCPUs (AMD EPYC 9755)."]}